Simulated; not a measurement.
{"material": "amorphous Nb₂₆Pb₁₆Te₅₈ oxide", "family": "optical oxide films and glasses", "design": {"base": "Te", "second": "Nb", "second_percent": 26, "third": "Pb", "third_percent": 16, "fourth": null, "fourth_percent": 0}, "nominal_atomic_percent": {"Nb": 8.75, "O": 66.33, "Pb": 5.39, "Te": 19.53}, "method": "One cell of this glass, which learned potentials quenched from the melt and DFT then relaxed. One cell's values scatter about the glass's. Springs kept the hot anions from pairing. So fast a quench leaves more disorder than a real glass has, and the composition may really crystallise or unmix. VASP then calculated the cells in r²SCAN+rVV10 at one k-point, without spin. A cell counts as relaxed if no force is over 0.15 eV/Å. A learned potential proposes how the ions follow a strain or a field, and directions in which it slides are pinned. That can leave one cell's modulus a fifth too high. The moduli are Voigt's averages, an upper bound. Neighbours are counted within 1.32 times the cation's usual distance to its three nearest anions, and their means are over the cations. The mean bond length averages each kind of bond's median. The formation energy is from the elements' crystals and molecules, whose runs had their own cutoff and k-meshes, with no correction. The electrons' responses are plain r²SCAN's. The spectrum is of independent electrons on a finer mesh, with the empty bands raised by HSE06's shift. Tauc's line is fitted where α is 30,000 to 200,000 per cm, and no gap is given where it ends well below the cells' lowest transitions. The index is at 633 nm, from ε∞ in a finite field, with that spectrum's dispersion.", "check_against_measurements": {"summary": "Against measurements on dense films and bulk glasses of oxides and oxynitrides, this method's mean error, and its root-mean-square error in a change, were: density 1% low and 5% (45 cases); Young's modulus 18% low and 21% (29 cases); index 1% high and 3% (34 cases); dielectric constant κ 3% low and 37% (76 cases); Tauc gap 13% low and 23% (31 cases, and 1 with no value). Over amorphous materials of all sorts, they were 1% high and 2% for 50 bond lengths, and 1% high and 13% for 53 coordination numbers. No formation energy or thermal conductivity was compared.", "properties": {"density": {"bar": "met", "least_change_taken_as_resolved": "12%"}, "Young's modulus": {"bar": "missed, with an error in a change of 21% (23% among films), against a bar of 11% and 64% for predicting no change", "least_change_taken_as_resolved": "26%"}, "refractive index": {"bar": "missed, with an error in a change of 4.1% among films, against a bar of 3.5% and 19% for predicting no change", "least_change_taken_as_resolved": "7%"}, "dielectric constant κ": {"bar": "missed, with an error in a change of 37% (45% among films), against a bar of 15% and 90% for predicting no change", "least_change_taken_as_resolved": "57%"}, "Tauc gap": {"bar": "missed, with an error in a change of 23%, against a bar of 9% and 39% for predicting no change", "least_change_taken_as_resolved": "26%"}, "mean bond length": {"bar": "missed, with an error in a change of 2.7% among films, against a bar of 2% and 22% for predicting no change", "least_change_taken_as_resolved": "4%"}, "mean coordination number": {"bar": "missed, with an error in a change of 13% (15% among films), against a bar of 10% and 69% for predicting no change", "least_change_taken_as_resolved": "17%"}}}, "atoms_in_the_cell": {"Nb": 10, "O": 68, "Pb": 5, "Te": 19}, "density_g_per_cm3": 5.594, "youngs_modulus_gpa": 47.313, "mean_coordination": 4.941, "mean_bond_length_angstrom": 2.084, "formation_energy_ev_per_atom": -1.754, "bulk_modulus_gpa": 34.225, "shear_modulus_gpa": 18.633, "failures": [], "structure_from_the_learned_potential": {"cubic_cell_side_angstrom": 11.648, "positions_angstrom": {"Nb": [[10.731, 10.851, 1.18], [10.998, 10.189, 4.455], [7.116, 4.839, 3.577], [9.007, 3.503, 0.924], [6.709, 1.55, 6.213], [5.216, 7.243, 3.234], [1.085, 9.711, 9.913], [10.552, 5.757, 2.573], [6.181, 9.823, 0.87], [0.708, 3.881, 11.178]], "O": [[2.808, 9.85, 10.219], [5.603, 8.759, 10.68], [10.142, 7.772, 2.057], [4.344, 10.703, 0.924], [0.171, 1.91, 7.415], [9.231, 5.578, 0.797], [0.617, 6.726, 6.476], [10.572, 3.928, 2.27], [10.721, 10.379, 6.443], [10.957, 0.913, 1.348], [4.193, 2.57, 9.809], [8.026, 5.913, 9.835], [8.99, 5.722, 3.647], [3.422, 2.552, 2.795], [1.953, 2.376, 5.303], [0.391, 10.066, 0.052], [0.664, 8.972, 5.232], [8.305, 7.961, 8.097], [2.126, 0.578, 0.954], [8.187, 3.307, 2.661], [5.705, 8.672, 4.546], [0.252, 6.069, 3.785], [9.381, 10.437, 2.654], [3.659, 10.055, 5.933], [6.337, 11.61, 6.927], [9.652, 8.865, 4.573], [0.588, 11.524, 9.272], [3.385, 7.272, 6.504], [3.743, 6.283, 3.084], [7.924, 8.956, 0.934], [2.064, 3.638, 7.829], [3.635, 9.16, 3.223], [7.222, 4.276, 0.205], [6.418, 10.45, 2.585], [5.306, 5.994, 11.186], [8.333, 0.9, 5.19], [10.644, 9.065, 9.374], [6.549, 1.616, 9.613], [5.797, 8.548, 7.321], [10.133, 3.05, 5.307], [1.103, 7.714, 10.478], [6.609, 11.307, 11.382], [8.369, 10.697, 8.768], [1.224, 9.095, 7.974], [0.253, 5.757, 0.736], [8.18, 2.643, 7.515], [11.011, 0.49, 4.546], [2.42, 4.825, 10.454], [11.531, 5.322, 9.796], [1.029, 2.403, 10.06], [9.51, 10.802, 11.25], [10.543, 3.376, 11.349], [4.369, 4.889, 8.292], [5.291, 8.121, 1.484], [5.725, 3.79, 2.903], [0.284, 10.253, 2.76], [8.368, 1.884, 0.383], [2.789, 11.564, 3.267], [6.045, 6.012, 4.595], [3.757, 7.196, 9.29], [7.517, 3.728, 5.255], [6.714, 6.221, 2.225], [7.291, 5.413, 7.203], [5.426, 2.68, 7.233], [1.543, 3.235, 1.054], [5.649, 1.57, 4.745], [2.22, 4.986, 5.384], [5.171, 1.872, 0.532]], "Pb": [[7.762, 9.783, 6.613], [4.186, 3.964, 1.04], [4.099, 3.51, 4.887], [8.913, 1.19, 9.84], [6.551, 1.445, 2.326]], "Te": [[11.353, 8.562, 6.967], [0.892, 3.546, 6.271], [6.889, 6.777, 8.468], [3.922, 8.817, 7.44], [9.639, 1.714, 4.075], [2.622, 5.524, 8.677], [11.17, 6.783, 10.924], [4.201, 7.583, 11.135], [8.897, 9.39, 9.997], [8.618, 8.627, 2.801], [8.789, 4.163, 6.602], [1.79, 1.685, 2.504], [2.641, 10.395, 1.717], [4.698, 10.314, 4.329], [1.555, 1.362, 8.568], [1.796, 6.797, 4.98], [5.121, 0.788, 10.639], [5.618, 3.465, 8.947], [7.384, 6.178, 0.092]]}}, "structure_relaxed_by_dft": {"cubic_cell_side_angstrom": 11.759, "positions_angstrom": {"Nb": [[10.731, 11.059, 1.173], [11.29, 10.29, 4.678], [7.307, 4.782, 3.531], [9.209, 3.521, 0.919], [6.775, 1.544, 6.163], [5.307, 7.075, 3.247], [1.071, 9.868, 10.09], [10.701, 5.862, 2.559], [6.102, 9.826, 0.938], [0.768, 3.986, 11.214]], "O": [[2.779, 10.066, 10.41], [5.482, 8.824, 10.895], [10.177, 7.891, 2.021], [4.332, 10.907, 1.07], [0.321, 1.913, 7.497], [9.362, 5.603, 0.772], [0.62, 6.733, 6.552], [10.757, 4.036, 2.275], [10.64, 10.242, 6.705], [11.007, 1.009, 1.382], [4.279, 2.542, 9.874], [8.111, 5.926, 9.924], [9.084, 5.754, 3.586], [3.429, 2.703, 2.781], [2.023, 2.419, 5.318], [0.301, 10.247, 0.084], [0.718, 9.057, 5.509], [8.393, 8.006, 8.193], [2.172, 0.814, 0.949], [8.426, 3.242, 2.715], [5.514, 8.59, 4.502], [0.239, 6.212, 3.832], [9.191, 10.592, 2.297], [3.74, 10.054, 6.018], [6.468, 11.671, 6.812], [9.771, 9.272, 4.434], [0.612, 11.684, 9.377], [3.394, 7.308, 6.622], [3.825, 6.127, 3.091], [7.809, 8.924, 0.906], [2.212, 3.64, 7.868], [3.394, 9.539, 3.283], [7.39, 4.266, 0.218], [6.394, 10.382, 2.684], [5.409, 6.029, 11.297], [8.4, 0.968, 5.083], [10.699, 9.23, 9.491], [6.612, 1.517, 9.709], [5.844, 8.548, 7.363], [10.231, 3.054, 5.422], [1.072, 7.885, 10.672], [6.599, 11.326, 11.561], [8.407, 10.822, 8.824], [1.216, 9.172, 8.172], [0.244, 5.945, 0.775], [8.198, 2.644, 7.526], [11.104, 0.446, 4.931], [2.494, 4.87, 10.479], [11.703, 5.475, 9.958], [1.058, 2.47, 10.127], [9.543, 11.007, 11.269], [10.7, 3.457, 11.439], [4.506, 4.898, 8.402], [5.166, 8.153, 1.6], [5.924, 3.719, 2.818], [0.013, 10.439, 2.852], [8.517, 1.925, 0.347], [2.551, 0.169, 3.306], [6.18, 5.916, 4.584], [3.8, 7.211, 9.42], [7.631, 3.765, 5.281], [6.794, 6.189, 2.201], [7.397, 5.447, 7.288], [5.464, 2.599, 7.268], [1.6, 3.472, 0.995], [5.707, 1.606, 4.707], [2.256, 5.03, 5.432], [5.326, 1.876, 0.518]], "Pb": [[7.955, 9.854, 6.68], [4.324, 3.952, 0.99], [4.171, 3.577, 4.833], [8.99, 1.258, 9.883], [6.751, 1.415, 2.298]], "Te": [[11.444, 8.564, 7.249], [0.998, 3.546, 6.361], [6.995, 6.811, 8.547], [3.994, 8.848, 7.528], [9.88, 1.703, 4.174], [2.754, 5.546, 8.71], [11.271, 6.922, 11.071], [4.201, 7.511, 11.293], [8.948, 9.575, 10.098], [8.677, 8.8, 2.731], [8.858, 4.164, 6.66], [1.776, 1.876, 2.503], [2.595, 10.721, 1.775], [4.728, 10.312, 4.375], [1.641, 1.368, 8.715], [1.799, 6.838, 5.098], [5.199, 0.75, 10.782], [5.694, 3.385, 8.969], [7.522, 6.16, 0.071]]}}, "run_times": ["melt and quench on the learned potential PET-MAD-S 1.6 (with VASP's single points, to correct its pressure), 6 runs (97 to 102 atoms): 5,488 to 9,330 s each on 4 vCPUs (AMD EPYC).", "r²SCAN+rVV10 relaxation in VASP, 6 runs (97 to 102 atoms): 845 to 2,644 s each on 16 vCPUs (AMD EPYC, Intel Xeon).", "r²SCAN response to a field in VASP, 4 runs (97 to 102 atoms): 2,818 to 3,556 s each on 16 vCPUs (AMD EPYC).", "r²SCAN response to a field in VASP (again, by damped steps, as the Born charges had missed their sum rule) (97 atoms): 5,662 s on 16 vCPUs (AMD EPYC).", "r²SCAN+rVV10 force constants in VASP, 4 runs (97 to 102 atoms): 665 to 1,228 s each on 16 vCPUs (AMD EPYC).", "r²SCAN+rVV10 elastic constants in VASP, 6 runs (97 to 102 atoms): 1,064 to 1,359 s each on 16 vCPUs (AMD EPYC, Intel Xeon).", "HSE06 levels in VASP, 4 runs (97 to 102 atoms): 251 to 324 s each on 16 vCPUs (AMD EPYC).", "r²SCAN optical spectrum in VASP, 4 runs (97 to 102 atoms): 800 to 1,878 s each on 16 vCPUs (AMD EPYC, Intel Xeon)."]}